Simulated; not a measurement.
{"formula": "Mg4Au2Ga", "space_group": "R-3m", "property": "Mössbauer parameters", "of": {"nucleus": "197Au"}, "method": {"name": "r²SCAN", "program": "dft", "known_error": "Those of linear gold(I) were 11 to 38% too small, and those of square-planar gold(III) up to 1.9 mm/s off, most of all where the measured one is near zero."}, "notes": ["Spin–orbit coupling is left out, which can move the gradients at and beside Au. In our tests it moved some heavy elements' by next to nothing, and Bi's in Bi₂Se₃ by over half.", "The line was fitted to shifts from −1.47 to +2.45 mm/s, so one outside that range may be further off."], "structure": {"cell": {"a": 4.579, "c": 22.456}, "sites": [["Mg", "6c", 0, 0, 0.1287], ["Mg", "6c", 0, 0, 0.38], ["Au", "6c", 0, 0, 0.25], ["Ga", "3a", 0, 0, 0]], "relaxed_in": "r²SCAN", "starting_structure": "a calculated one from the Alexandria database"}, "values": {"sites": {"Au": {"isomer_shift_mm_per_s": null, "quadrupole_splitting_mm_per_s": -0.08, "Vzz_1e21_V_per_m2": -0.74, "asymmetry": 0, "Vzz_axis": "along c (towards a neighbouring Mg)"}}}, "ground_state": {"method": "r²SCAN", "program": "dft", "energy_above_hull_meV_per_atom": 34, "magnetic_order": "none"}, "notes_on_the_results": {"notes": ["The parameters are for atoms at rest. Velocities are for the γ ray of 77.3 keV. The splitting has the sign of eQVzz, for the ground level's tabulated quadrupole moment Q of +547 mb (Stone, IAEA, INDC(NDS)-0833, 2021).", "At Au the isomer shift comes out as +5.66 mm/s.", "By Löwdin's projections in the DFT code, Au's d orbitals hold 9.81 electrons, and dxy + dx²−y² − (dxz + dyz)/2 − dz² is 0.00, with z along the axis of Vzz. These counts move charge from anions to cations, so they compare only between sites with like neighbours, and to about 0.03 electron. A positive imbalance makes Vzz more positive, but uneven p orbitals, which aren't counted, often outweigh it.", "The isomer shift is against a source in Pt, from the density at the nucleus by a straight line that is fitted to the measured shifts of 12 sites. It misses those by nearly a fifth of their range, so the shift isn't given as a value."]}, "run_times": {"this_property": ["r²SCAN single point with electric field gradients (7 atoms, 2,916 k-points): 75 s on 4 vCPUs (Intel Xeon).", "r²SCAN single point with electric field gradients on a coarser k-mesh as a check (7 atoms, 1,372 k-points): 31 s on 4 vCPUs (Intel Xeon).", "r²SCAN single point (7 atoms, 864 k-points): 16 s on 4 vCPUs (AMD EPYC).", "Together these used 8.1 vCPU-minutes."]}}